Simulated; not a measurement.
{"formula": "Hg2CdZnS4", "space_group": "I-42m", "property": "Seebeck coefficient against doping and temperature", "of": {"carriers": "electrons"}, "method": {"name": "Boltzmann equation at a constant relaxation time, on r²SCAN's bands with spin–orbit coupling", "program": "The DFT code and BoltzTraP2 26.3.1", "known_error": "In our tests on 18 doped crystals with gaps under 1 eV in r²SCAN, it missed 76 measured coefficients by 24 μV/K in the median, and nine in ten by under 100."}, "notes": ["BoltzTraP2 interpolated the bands from 169 k-points that symmetry leaves distinct, and misses further points near the edges by about 1 meV.", "Each mass is that of one parabolic band with as many electrons and the same conductivity or Seebeck coefficient. Those are of the electrons alone, and count the undoped crystal's own among them.", "The values without an axis are for grains of all orientations side by side.", "While one sign of carrier conducts, the coefficient depends on how the relaxation time changes with energy, and not on its length. The second set of values has scattering in proportion to the density of states, which in doped crystals missed measurements by more, nearly always falling short, and sometimes had the wrong sign.", "The highest power factor is sought among the dopings of 10¹⁷ to 10²¹ per cm³ that give the coefficient the carriers' own sign, and leave the Fermi level within 0.5 eV of the gap.", "Doping only moves the Fermi level in the static crystal's bands, which is crude at 10²¹ per cm³. Phonon drag and polarons are left out, and whether the crystal can be so doped or so heated isn't calculated."], "caution": "Some of these results are doubtful; see the notes after them.", "structure": {"cell": {"a": 5.783, "c": 11.514}, "sites": [["Hg", "4d", 0, 0.5, 0.25], ["Cd", "2a", 0, 0, 0], ["Zn", "2b", 0, 0, 0.5], ["S", "8i", 0.2349, 0.2349, 0.3835]], "relaxed_in": "r²SCAN", "starting_structure": "a calculated one from the Alexandria database"}, "values": {"net_doping_per_cm3": [1e+18, 1e+19, 1e+20, 1e+21], "seebeck_coefficient_microvolt_per_K": {"300 K": [-205, -69, -22, null], "600 K": [-297, -129, -44, null], "900 K": [-336, -177, -66, null]}, "seebeck_coefficient_with_scattering_by_density_of_states_microvolt_per_K": {"300 K": [-152, -32, -2, null], "600 K": [-234, -72, -6, null], "900 K": [-280, -110, -12, null]}, "seebeck_coefficient_by_axis_microvolt_per_K": {"a": {"300 K": [-204, -69, -22, null], "600 K": [-296, -129, -44, null], "900 K": [-336, -176, -65, null]}, "c": {"300 K": [-206, -70, -22, null], "600 K": [-298, -131, -45, null], "900 K": [-336, -179, -67, null]}}, "conductivity_over_relaxation_time_1e18_per_ohm_m_s": {"300 K": [0.25, 2.1, 13, null], "600 K": [0.22, 2.0, 12, null], "900 K": [0.22, 1.8, 12, null]}, "conductivity_over_relaxation_time_by_axis_1e18_per_ohm_m_s": {"a": {"300 K": [0.26, 2.2, 13, null], "600 K": [0.23, 2.0, 13, null], "900 K": [0.22, 1.9, 12, null]}, "c": {"300 K": [0.24, 2.0, 12, null], "600 K": [0.21, 1.9, 12, null], "900 K": [0.21, 1.7, 12, null]}}, "undoped_seebeck_coefficient_microvolt_per_K": {"600 K": -454, "900 K": -286}, "undoped_seebeck_coefficient_with_scattering_by_density_of_states_microvolt_per_K": {"600 K": -599, "900 K": -385}, "undoped_seebeck_coefficient_by_axis_microvolt_per_K": {"a": {"600 K": -460, "900 K": -291}, "c": {"600 K": -441, "900 K": -275}}, "undoped_conductivity_over_relaxation_time_1e18_per_ohm_m_s": {"600 K": 0.0034, "900 K": 0.07}, "undoped_conductivity_over_relaxation_time_by_axis_1e18_per_ohm_m_s": {"a": {"600 K": 0.0034, "900 K": 0.072}, "c": {"600 K": 0.0032, "900 K": 0.067}}, "undoped_carriers_of_each_sign_per_cm3": {"600 K": 1.3e+16, "900 K": 3e+17}, "fermi_level_above_the_conduction_band_bottom_eV": {"300 K": [0.02, 0.15, 0.5, null], "600 K": [-0.04, 0.13, 0.49, null], "900 K": [-0.12, 0.09, 0.48, null]}, "conductivity_mass_in_electron_masses": {"300 K": [0.11, 0.13, 0.22, null], "600 K": [0.13, 0.14, 0.23, null], "900 K": [0.14, 0.15, 0.23, null]}, "seebeck_mass_in_electron_masses": {"300 K": [0.1, 0.11, 0.16, null], "600 K": [0.11, 0.12, 0.16, null], "900 K": [0.12, 0.12, 0.16, null]}, "highest_power_factor_over_relaxation_time_1e10_W_per_m_K2_s": {"300 K": 1.2, "600 K": 3.3, "900 K": 6.1}, "doping_at_that_power_factor_per_cm3": {"300 K": 3e+18, "600 K": 9e+18, "900 K": 2e+19}, "seebeck_coefficient_at_that_power_factor_microvolt_per_K": {"300 K": -135, "600 K": -134, "900 K": -130}, "gap_of_these_bands_eV": 0.75}, "ground_state": {"method": "r²SCAN", "program": "dft", "energy_above_hull_meV_per_atom": 24, "magnetic_order": "none"}, "notes_on_the_results": {"notes": ["The undoped crystal's own electrons and holes change the coefficient by 10 μV/K or more up to 10¹⁸ per cm³ at 900 K, and the second set's often at heavier doping and lower temperature too. Those values hang on the gap, and on giving electrons and holes the same relaxation time. r²SCAN usually makes a gap too narrow. HSE06 gives these bands a gap of 1.38 eV.", "The bands have a gap of 0.75 eV, against a gap of 0.76 eV without spin–orbit coupling.", "Within 0.3 eV of their bottom, the conduction bands have minima at Γ (one valley).", "The undoped values hang on the gap, and the coefficient above all on the assumption that electrons and holes have the same relaxation time. At 600 K they hold only for a perfect crystal, since a real one's defects can outnumber so few carriers. At 300 K the gap is too wide for the sums to give them.", "A null Seebeck coefficient at one doping is where the Fermi level would lie over 0.5 eV beyond the gap, which wasn't calculated.", "The remaining notes are on the crystal's structure and ground state.", "Without spin–orbit coupling, a narrow gap in r²SCAN of a compound of Sb, Te, Hg or Tl can be too wide as well as too narrow."]}, "run_times": {"this_property": ["r²SCAN+SOC single point with band energies, 4 runs (8 atoms, 5×5×5 k-mesh): from 10 s (bands at 20 k-points) to 26 s (bands at 80 k-points) on 16 vCPUs (AMD EPYC), summing to 81 s.", "BoltzTraP2, band interpolation and Boltzmann transport (8 atoms, 12 bands, 169 irreducible k-points): 8 s on 4 vCPUs (AMD EPYC).", "BoltzTraP2, band interpolation and search for valleys (8 atoms, 12 bands, 169 irreducible k-points): 8 s on 4 vCPUs (AMD EPYC).", "Together these used 23 vCPU-minutes."]}}